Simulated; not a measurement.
{"formula": "TiMnPtAl", "space_group": "F-43m", "property": "refractive index and optical absorption", "method": {"name": "r²SCAN by independent particles, moved to HSE06's gap, without excitons, local fields, phonons or spin–orbit coupling", "program": "dft"}, "notes": ["The onsets share the error of HSE06's gap. In our tests on eight compounds of Cr, Fe, Co or Ni without moments, HSE06's gap was always wider than the measured one, by 0.5 to 2.3 eV, about as much as it lay above plain r²SCAN's.", "The remaining notes are on the crystal's structure and ground state.", "In an intermetallic compound, boride, carbide or silicide of a transition metal, the gap in r²SCAN can be too wide as well as too narrow."], "caution": "Some of these results are doubtful; see the notes after them.", "structure": {"cell": {"a": 6.014}, "sites": [["Ti", "4a", 0, 0, 0], ["Mn", "4c", 0.25, 0.25, 0.25], ["Pt", "4d", 0.75, 0.75, 0.75], ["Al", "4b", 0.5, 0.5, 0.5]], "relaxed_in": "r²SCAN", "starting_structure": "a calculated one from the Open Quantum Materials Database"}, "values": {"refractive_index_at_long_wavelengths": 4.47, "electronic_permittivity": 20.0, "refractive_index_at_589_nm": 5.76, "abbe_number": null, "onset_of_direct_absorption_at_1_per_μm_eV": 1.73, "onset_above_band_gap_eV": 0.62, "onset_of_direct_absorption_at_10_per_μm_eV": 2.03, "direct_absorption_at_589_nm_per_μm": 12, "efficiency_of_an_ideal_solar_cell_0.5_μm_thick_by_direct_absorption_percent": 15.9}, "ground_state": {"method": "r²SCAN", "program": "dft", "energy_above_hull_meV_per_atom": 44, "magnetic_order": "none"}, "notes_on_the_results": {"notes": ["The shift to HSE06's gap, of 1.04 eV, is probably set by d or f levels. It would then be false for the other transitions, and this spectrum far from the real one.", "Every transition is moved up by 1.04 eV, which makes the least direct gap 1.73 eV, as in HSE06. The band gap in HSE06 is 1.11 eV, and without phonons nothing is absorbed between the two.", "The transition across r²SCAN's least direct gap, at Γ, is allowed: its Kane energy 2|p|²/m is 1.03 eV, as a mean over polarisations. Several states lie at each end, and the Kane energy is summed over those at one end.", "Up to 9 eV, the mean ε₂, smoothed, has peaks of 41 at 3.2 eV, 33 at 3.8 eV, 8.8 at 6.6 eV and 11 at 7.9 eV.", "Light of 589 nm lies above the direct gap, so the index there is the real part of a complex one, which we haven't tested and which can change fast with the wavelength. The index rises by 1.0038 from 656 to 486 nm, for an Abbe number of 4.7, which doesn't count, since the crystal absorbs at or near those wavelengths.", "Sunlight (AM1.5G) offers 44.0 mA/cm² above the band gap of 1.11 eV, of which a film 500 nm thick on a mirror, with no reflection at its front, absorbs 21.6 by direct transitions. With only the radiative loss of a perfect absorber with that gap, a film's efficiency would be 15.9%. With so indirect a gap a real film also absorbs with a phonon's help, as silicon does, and could be far more efficient. That is as uncertain as the absorption near the edge.", "The shift exceeds the gap that it corrects, so the strength of the absorption near the edge is uncertain."], "on_the_method": {"known_error": "In our test on pyrite, in which so large a shift was set by d levels, this method put the edge of absorption over 1 eV too high."}}, "run_times": {"this_property": ["HSE06 single point with band energies (4 atoms, 7×7×7 k-mesh, bands at 3 k-points): 15 s on 16 vCPUs (AMD EPYC).", "r²SCAN single point with independent-particle optics, 2 runs (4 atoms, 8×8×8 k-mesh): 7 s (1 k-point for the optics, 21 empty bands) and 16 s (28 empty bands) on 4 vCPUs (AMD EPYC).", "Together these used 5.5 vCPU-minutes."]}}